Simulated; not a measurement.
{"formula": "BiRhTiO6", "space_group": "P312", "property": "band gap", "method": {"name": "HSE06, without phonons or spin–orbit coupling, but for the values that name the coupling", "program": "dft", "known_error": "In our tests HSE06 closed several narrow gaps, of up to 0.3 eV, and an optical one of 0.75 eV. A zero can also be false where the real crystal has a lower symmetry."}, "notes": ["The calculation keeps the crystal's symmetry, so it could miss a gap that needs orbitals or charges to order, or atoms to pair."], "structure": {"cell": {"a": 5.068, "c": 4.763}, "sites": [["Bi", "1a", 0, 0, 0], ["Rh", "1d", "1/3", "2/3", 0.5], ["Ti", "1f", "2/3", "1/3", 0.5], ["O", "6l", 0.3571, 0.0052, 0.73]], "relaxed_in": "r²SCAN", "starting_structure": "a calculated one from the Alexandria database"}, "values": {"band_gap_eV": 0.0, "band_gap_with_spin_orbit_eV": 0.0}, "ground_state": {"method": "r²SCAN", "program": "dft", "energy_above_hull_meV_per_atom": 82, "band_gap_eV": 0.0, "band_gap_with_spin_orbit_eV": 0.0, "magnetic_order": "none"}, "notes_on_the_results": {"notes": ["The bands touch, cross or nearly do, so any gap is under 0.05 eV.", "The band edges aren't followed once the gap has closed, so how far the bands overlap or have crossed is unknown.", "When HSE06 is made self-consistent with spin–orbit coupling, any gap is still under 0.05 eV."]}, "run_times": {"this_property": ["HSE06 single point with band energies, 2 runs (9 atoms, 150 k-points): 34 s (bands at 7 k-points) and 34 s (bands at 11 k-points) on 16 vCPUs (AMD EPYC).", "HSE06 single point (9 atoms, 150 k-points): 30 s on 16 vCPUs (AMD EPYC).", "HSE06+SOC single point with band energies (9 atoms, 150 k-points, bands at 3 k-points): 3.7 min on 16 vCPUs (AMD EPYC).", "Together these used 85 vCPU-minutes."]}}